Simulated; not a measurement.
{"formula": "CeWO4Cl", "space_group": "Pc", "property": "a calculation that gave no result", "of": "relaxed structure and ground state", "method": {"name": "HSE06+D3", "program": "The DFT code and perhaps", "in_general": "The crystal is relaxed with density functional theory in a plane-wave PAW code, using HSE06+D3, with spin. That is HSE06, a hybrid functional with a quarter of exact exchange at short range, with the D3(BJ) correction for dispersion forces. DFT starts from a learned potential's guess (PET-MAD or PET-OMat) where that lies near the starting structure, and from the starting structure too where the guess goes far. A few collinear magnetic orders are tried wherever a moment survives, and the relaxation keeps the starting symmetry unless such an order lowers it. All this is at 0 K, for perfectly ordered crystals, without zero-point energy, spin–orbit coupling or a Hubbard U. Here r²SCAN+rVV10 relaxes each crystal first and searches its magnetic orders. HSE06+D3 then relaxes it again on a coarser k-mesh, and its energy is corrected to the usual mesh by the change that r²SCAN+rVV10 shows between the two. That leaves an error of about 2 meV per atom in an insulator, and up to 20 in a metal. Where both functionals give a crystal no moments and a gap of over 0.15 eV, and r²SCAN+rVV10 shows that the coarser mesh displaces its structure, that is corrected in the same way. D3's coefficients go by a smooth count of each atom's neighbours, in which each is weighed by its distance against the two covalent radii. That can be far from the usual coordination number, which therefore doesn't show whether they are steady. In many salts of Tl⁺, In⁺, Ge²⁺ and Mo⁶⁺ the count falls enough, as the cell swells, for the coefficients to grow. That can give a false, swollen minimum, as in rock-salt TlCl, where Tl's six bonds count as fewer than three. Its volume comes out 19% above r²SCAN+rVV10's. A ground state's report says so where that may have happened."}, "notes": ["Its times may leave out other runs that it had begun."], "structure": {"relaxed_in": null, "starting_structure": "a measured one from the Crystallography Open Database", "before_relaxation": {"space_group": "Pc", "cell": {"a": 19.606, "b": 5.895, "c": 7.801, "beta": 101.47}, "sites": [["Ce", "2a", 0, 0.0523, 0], ["Ce", "2a", 0.2076, 0.447, 0.8499], ["Ce", "2a", 0.5, 0.0542, 0.7458], ["Ce", "2a", 0.7077, 0.4475, 0.1028], ["W", "2a", 0.2817, 0.0029, 0.1087], ["W", "2a", 0.4254, 0.4984, 0.9294], ["W", "2a", 0.7819, 0.0014, 0.9141], ["W", "2a", 0.9262, 0.497, 0.7389], ["O", "2a", 0.2398, 0.276, 0.586], ["O", "2a", 0.2408, 0.2702, 0.1498], ["O", "2a", 0.2746, 0.0764, 0.8788], ["O", "2a", 0.335, 0.494, 0.9282], ["O", "2a", 0.3714, 0.008, 0.673], ["O", "2a", 0.4269, 0.4361, 0.705], ["O", "2a", 0.47, 0.243, 0.0193], ["O", "2a", 0.4741, 0.2338, 0.4542], ["O", "2a", 0.7403, 0.2711, 0.8424], ["O", "2a", 0.7413, 0.2776, 0.3952], ["O", "2a", 0.7705, 0.0649, 0.1379], ["O", "2a", 0.834, 0.487, 0.669], ["O", "2a", 0.8715, 0.028, 0.4291], ["O", "2a", 0.9343, 0.4565, 0.9679], ["O", "2a", 0.9731, 0.239, 0.2623], ["O", "2a", 0.9741, 0.2463, 0.7056], ["Cl", "2a", 0.0917, 0.4903, 0.0445], ["Cl", "2a", 0.1145, 0.0108, 0.8077], ["Cl", "2a", 0.5919, 0.4882, 0.7957], ["Cl", "2a", 0.615, 0.0153, 0.0579]]}}, "notes_on_the_results": {"notes": ["It was stopped before it finished."]}, "run_times": {"this_calculation": ["The learned potential PET-MAD, first guess at the structure, which DFT may not use (56 atoms): 25 s on 4 vCPUs (AMD EPYC).", "r²SCAN+rVV10 single point, 110 runs (56 atoms): from 4.0 min (18 k-points, light settings) to 1.7 h (18 k-points, spin-polarised, light settings) on 16 vCPUs, summing to 62 h.", "r²SCAN+rVV10 single point, 8 runs (56 atoms, spin-polarised): from 29 min to 1.7 h (both of those: 64 k-points) on 32 vCPUs, summing to 6.2 h.", "r²SCAN+rVV10 relaxation, with its SCF unconverged, 10 runs (56 atoms, spin-polarised): from 9.2 min (24 k-points) to 56 min (50 k-points) on 16 vCPUs, summing to 4.8 h.", "r²SCAN+rVV10 relaxation, 11 runs (56 atoms, spin-polarised): from 34 min (24 k-points, 6 steps) to 11 h (50 k-points, 26 steps) on 32 vCPUs, summing to 24 h.", "r²SCAN+rVV10 relaxation (56 atoms, 50 k-points, spin-polarised, 8 steps): 91 min on 16 vCPUs (Intel Xeon).", "r²SCAN+rVV10 single point, with its SCF unconverged, 12 runs (56 atoms, spin-polarised): from 18 min (12 k-points) to 56 min (64 k-points) on 16 vCPUs, summing to 6.5 h.", "HSE06+D3 single point, 4 runs (56 atoms, 4 k-points, spin-polarised): 93 min to 2.3 h each on 16 vCPUs (Intel Xeon), summing to 8.4 h.", "PBEsol+U single point, with its SCF unconverged, 4 runs (56 atoms, 4 k-points, spin-polarised): 12 to 24 min each on 4 vCPUs (Intel Xeon), summing to 73 min.", "PBEsol+U single point, 2 runs (56 atoms, 4 k-points, spin-polarised): 25 to 28 min each on 16 vCPUs (Intel Xeon).", "PBEsol+U search for the lowest filling of the orbitals, with its SCF unconverged, 2 runs (56 atoms, 4 k-points, spin-polarised, light settings): 4.7 to 11 min each on 4 vCPUs (AMD EPYC).", "HSE06+D3 relaxation, unfinished (56 atoms, 4 k-points, spin-polarised): 5.0 h on 16 vCPUs (AMD EPYC).", "Together these used 2393 vCPU-hours."]}}